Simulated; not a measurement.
{"conductor": "RhAl (CsCl type)", "space_group": "Pm-3m (221)", "shape": "a free-standing wire along [110]", "atoms_in_the_bare_cut's_repeat": "Al12Rh12", "nominal_diameter_nm_at_r²SCAN's_lattice": 0.98, "series": ["The wires of RhAl (CsCl type) along [110]"], "about": "The ballistic conductance counts the channels that are open along the current, with the atoms at rest. It's the most that this perfect periodic structure could pass, with ideal contacts, and isn't a resistivity: a real line conducts far less once it's longer than a mean free path, and roughness can scatter its surface's states most.", "method": "Plane-wave PAW DFT in VASP, in r²SCAN, PBEsol, RPBE and PBEsol+SOC, at 450 eV, with the datasets Al and Rh_pv, about 11 Å of vacuum and no dipole correction. The structure is r²SCAN's, and in PBEsol and RPBE it's scaled evenly to that method's own bulk volume, without being relaxed again. PBEsol+SOC adds spin–orbit coupling to PBEsol's converged potential, without further self-consistency. The self-consistent run, which gives the work function, has a Gaussian smearing of 0.06 eV, and k-points that span 60 Å or more. In its fixed potential we took the bands and their slopes at 45 k-points in r²SCAN, on a mesh that is 3 times as fine near the Fermi level. Our own script then continued each level linearly across its cell of that mesh, found the chemical potential at 300 K, and averaged the number of open channels over the electrons' energies. The bulk's values are calculated likewise, along the same direction. The nominal diameter and cross-section are those of a cylinder that holds the conductor's atoms at the bulk's mean volume for an atom. The excess energy is at 0 K, over as much of the bulk crystal as its atoms make. 1 fΩ m² is 10⁻¹⁵ Ω m², and one quantum is 77.5 µS.", "structure_found_by": "Of the round cuts of about this diameter through the crystal, we took the one that breaks the fewest bonds for its girth and keeps near the formula, by a count of bonds and not by DFT. It keeps r²SCAN's bulk lattice along its axis, in the shortest repeat. PBEsol relaxed all its atoms, both as cut and from a shaken start with no symmetry. The shaken one ended no lower, to within 8 meV, so r²SCAN then relaxed the other. Longer repeats and other packings weren't searched, so it needn't be the lowest form, and a real wire might reconstruct or break up. r²SCAN's relaxation has 0.1 eV of smearing, and k-points that span 40 Å or more. With those it also tried a start with parallel moments and one with mixed signs. No moment of 0.1 μB stayed that lowers the cell by 3 meV, so the final runs start with no spin. r²SCAN was also searched again with its final run's settings, from parallel and mixed moments, and the lowest settled state is taken if it's over 3 meV lower, in that method alone and with no further relaxation.", "tests": "Our sums gave free electrons' exact conductance within 1% in one, two and three dimensions, but they can miscount at a node or a small gap, usually upwards, unless the mesh there is very fine. Several metals' bulk conductances are within about 1% of those that a second code, our DFT code, gave by another method, and CoSi's and CuAl2's within 3%. A finer mesh moved most tested bulks' by at most about 1%. In six wires, of Cu, Ru, Mo, NiAl, CoSi and NbAs, a cutoff of 600 eV, 5 Å more vacuum or denser k-points in the self-consistent run moved r²SCAN's conductance by at most 1.3%, its excess energy by 0.2% and its work function by 0.09 eV (2%). Two other settings matter more. ", "lab_check": "The conductance hasn't been checked against measurements. The work functions missed our check, on 24 clean faces of ten elements, in films of 1.5 nm or more, against Derry, Kern and Worth's recommended values (as arXiv:1902.07811 quotes them). On average r²SCAN's were 0.28 eV (5.9%) off, PBEsol's 0.20 eV (4.2%) and RPBE's 0.41 eV (8.7%), mostly too low, where our mark was 5%. Their changes between faces were 38 to 43% off, against a mark of 35%, though about 89% had the right sign.", "results": {"r²SCAN": {"ballistic_conductance_along": {"[110]": {"in_quanta_of_2e2_over_h": 5.73, "per_area_of_the_cross_section_per_fOhm_m2": 0.59, "the_bulk's_per_fOhm_m2": 0.412, "over_the_bulk's": 1.43, "quanta_with_the_chemical_potential_shifted_by_eV": {"-0.2": 5.65, "-0.1": 7.01, "+0.1": 5.56, "+0.2": 6.36}, "conductivity_over_the_bulk's_if_all_states_had_one_lifetime": 1.15}}, "density_of_states_at_the_chemical_potential_per_eV_and_atom_of_the_conductor": 0.354, "the_bulk's_density_of_states": 0.217, "work_function_eV": 4.47, "excess_energy_eV_per_atom": 0.843, "excess_energy_per_nominal_surface_J_m2": 2.5}, "PBEsol": {"lengths_scaled_by": 0.9982, "ballistic_conductance_along": {"[110]": {"in_quanta_of_2e2_over_h": 5.84, "per_area_of_the_cross_section_per_fOhm_m2": 0.604, "the_bulk's_per_fOhm_m2": 0.423, "over_the_bulk's": 1.43, "quanta_with_the_chemical_potential_shifted_by_eV": {"-0.2": 5.41, "-0.1": 6.72, "+0.1": 5.63, "+0.2": 7.59}, "conductivity_over_the_bulk's_if_all_states_had_one_lifetime": 1.11}}, "density_of_states_at_the_chemical_potential_per_eV_and_atom_of_the_conductor": 0.35, "the_bulk's_density_of_states": 0.233, "work_function_eV": 4.49, "excess_energy_eV_per_atom": 0.866, "excess_energy_per_nominal_surface_J_m2": 2.58}, "RPBE": {"lengths_scaled_by": 1.0138, "ballistic_conductance_along": {"[110]": {"in_quanta_of_2e2_over_h": 5.76, "per_area_of_the_cross_section_per_fOhm_m2": 0.577, "the_bulk's_per_fOhm_m2": 0.42, "over_the_bulk's": 1.38, "quanta_with_the_chemical_potential_shifted_by_eV": {"-0.2": 5.31, "-0.1": 6.53, "+0.1": 5.3, "+0.2": 7.46}, "conductivity_over_the_bulk's_if_all_states_had_one_lifetime": 1.04}}, "density_of_states_at_the_chemical_potential_per_eV_and_atom_of_the_conductor": 0.348, "the_bulk's_density_of_states": 0.254, "work_function_eV": 4.32, "excess_energy_eV_per_atom": 0.711, "excess_energy_per_nominal_surface_J_m2": 2.05}, "PBEsol+SOC": {"lengths_scaled_by": 0.9982, "ballistic_conductance_along": {"[110]": {"in_quanta_of_2e2_over_h": 5.04, "per_area_of_the_cross_section_per_fOhm_m2": 0.521, "the_bulk's_per_fOhm_m2": 0.422, "over_the_bulk's": 1.24, "quanta_with_the_chemical_potential_shifted_by_eV": {"-0.2": 5.05, "-0.1": 5.94, "+0.1": 5.44, "+0.2": 7.02}, "conductivity_over_the_bulk's_if_all_states_had_one_lifetime": 0.906}}, "density_of_states_at_the_chemical_potential_per_eV_and_atom_of_the_conductor": 0.343, "the_bulk's_density_of_states": 0.234}}, "agreement_on_the_conductance_per_area": {"[110]": {"range_across_methods_as_percent_of_their_mean": 14, "it_is": "above the bulk's in every method"}}, "inside_the_wire": {"about": "In r²SCAN. The shares of the conductance along [110] weigh each state by its projections on the atoms' spheres, which favour d orbitals.", "a_bond_joins_atoms_of_the_ideal_cut_within_A": 3.09, "percent_of_the_bulk's_bonds_lost": 27, "mean_change_in_a_bond's_length_percent": -1.5, "widest_distance_across_between_nuclei_A": 8.8, "percent_of_atoms_that_lost_a_bond": 75, "percent_of_the_conductance_on_those": 91}, "structure_in_r²SCAN": {"repeat_A": [[4.2107, 0.0, 0.0]], "currents'_directions": {"[110]": [1.0, 0.0, 0.0]}, "atoms_A": [["Rh", 0.0, 4.02, 8.747], ["Rh", 2.105, 6.08, 8.747], ["Al", 2.105, 4.007, 10.229], ["Al", 2.105, 4.007, 7.265], ["Al", 0.0, 6.093, 10.228], ["Al", 0.0, 6.093, 7.265], ["Rh", 2.105, 1.981, 8.747], ["Rh", 0.0, 4.027, 11.757], ["Rh", 0.0, 4.028, 5.737], ["Al", 0.0, 1.894, 10.263], ["Al", 0.0, 1.894, 7.231], ["Rh", 2.105, 6.072, 11.757], ["Rh", 2.105, 6.072, 5.737], ["Rh", 0.0, 8.119, 8.747], ["Al", 2.105, 8.206, 10.263], ["Al", 2.105, 8.206, 7.231], ["Rh", 2.105, 2.007, 11.592], ["Rh", 2.105, 2.007, 5.902], ["Al", 2.105, 3.93, 13.015], ["Al", 2.105, 3.931, 4.479], ["Rh", 0.0, 8.093, 11.591], ["Rh", 0.0, 8.093, 5.902], ["Al", 0.0, 6.169, 13.015], ["Al", 0.0, 6.17, 4.479]]}, "run_times": ["r²SCAN relaxation of a bulk crystal, in VASP, 2 runs (2 atoms): 19 to 41 s each on 16 vCPUs (AMD EPYC, Intel Xeon).", "r²SCAN bands of a bulk crystal, in VASP (2 atoms): 330 s on 16 vCPUs (AMD EPYC).", "PBEsol relaxation of a bulk crystal, in VASP, 2 runs (2 atoms): 8 to 13 s each on 16 vCPUs (AMD EPYC).", "PBEsol bands of a bulk crystal, in VASP (2 atoms): 99 s on 16 vCPUs (AMD EPYC).", "RPBE relaxation of a bulk crystal, in VASP, 2 runs (2 atoms): 7 to 17 s each on 16 vCPUs (Intel Xeon).", "RPBE bands of a bulk crystal, in VASP (2 atoms): 109 s on 16 vCPUs (AMD EPYC).", "PBEsol bands with spin–orbit coupling of a bulk crystal, in VASP (2 atoms): 433 s on 16 vCPUs (AMD EPYC).", "PBEsol relaxation of a wire, in VASP, 2 runs (24 atoms): 275 to 541 s each on 32 vCPUs (AMD EPYC).", "r²SCAN relaxation of a wire, in VASP (24 atoms): 353 s on 32 vCPUs (Intel Xeon).", "r²SCAN single point of a wire, in VASP, 4 runs (24 atoms): 352 to 3,674 s each on 32 vCPUs (AMD EPYC, Intel Xeon).", "r²SCAN bands of a wire, in VASP (24 atoms): 1,320 s on 32 vCPUs (AMD EPYC).", "r²SCAN single point of a bulk crystal, in VASP (2 atoms): 164 s on 16 vCPUs (Intel Xeon).", "PBEsol bands of a wire, in VASP (24 atoms): 645 s on 32 vCPUs (AMD EPYC).", "PBEsol single point of a bulk crystal, in VASP (2 atoms): 84 s on 16 vCPUs (Intel Xeon).", "RPBE bands of a wire, in VASP (24 atoms): 629 s on 32 vCPUs (Intel Xeon).", "RPBE single point of a bulk crystal, in VASP (2 atoms): 78 s on 16 vCPUs (AMD EPYC).", "PBEsol bands with spin–orbit coupling of a wire, in VASP (24 atoms): 3,427 s on 32 vCPUs (AMD EPYC)."]}